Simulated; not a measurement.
{"material": "amorphous SiO₂/largely crystalline HfO₂ with an oxide layer of 75% Mg and 25% V", "family": "dipole layers between amorphous silica and largely crystalline hafnia", "design": {"dopant": "V", "codopant": "Mg", "share": 75}, "added_cations_1e14_per_cm2": {"Mg": 5.44, "V": 1.81}, "method": "Learned potentials made this structure. NEP89 quenched the two films, and PET-MAD relaxed them, and then, with every mass set to 25 u, melted the middle of the stack at 5000 K, held it at 3200 K for 4.5 ps, cooled it to 1400 K in 9 ps and then to 100 K, and relaxed it. r²SCAN at 500 eV (PAW, Γ point, dipole correction) then relaxed it for up to 12 steps, towards 0.12 eV/Å. Atoms tagged 0 stayed where the potentials put them, and those tagged 2 moved as one body. The undoped stacks' and crystalline oxides' values were calculated beforehand in the DFT code, with the same PAW files. A threshold shift is the vacuum step of a blank, which is the same stack with a layer of HfO₂, less this stack's.", "check_against_measurements": "This method missed its check: for six elements, differences between mean shifts were 0.32 V off, where 0.25 was allowed and predicting no change gives 0.44. That supports a large change's direction, and not its size. The other quantities are unchecked. No measured shift was compared for V.", "limits": "There is no silicon channel, gate metal or fixed charge, and the layer was put at the interface by hand. The potentials have no explicit long-range electrostatics. PET-MAD's energies favour large dipoles more than r²SCAN's do, so it probably exaggerates differences between layers. The slab's free faces can set its gap. The melt's height is fixed by an assumed volume for each oxide, which the added thickness mostly repeats.", "note": "This is one small glass. Its step scatters from glass to glass by 0.6 to 1.2 V, depending on the layer, so only the mean of many is a prediction. A state's shares are as the DFT code divides it among the atoms, and another division would give other shares.", "zero_of_the_shifts": "The blank only adds HfO₂ to HfO₂, which should shift nothing, yet its vacuum step lies 0.26 ± 0.05 V from that of the stack with no layer, for an unknown cause. So the zero of these shifts is unsure by about that much, and those from the blank were mostly more negative than the measured ones.", "threshold_shift_of_all_cells_V": {"mean": -0.298, "standard_error": 0.081, "cells": 127, "mean_from_the_stack_with_no_layer": -0.029}, "r2SCAN": {"vacuum_step_hafnia_less_silica_eV": -0.384, "slab_gap_eV": 2.042, "highest_filled_state_shares": {"O": 0.95, "Si": 0.03, "Hf": 0.01, "Mg": 0.01, "V": 0.0}, "lowest_empty_state_shares": {"O": 0.27, "Si": 0.0, "Hf": 0.02, "Mg": 0.01, "V": 0.7}, "threshold_shift_V": -1.14, "largest_force_left_eV_per_angstrom": 0.092, "dopants": {"Mg": {"effective_coordination_number": 4.23, "oxygen_bond_angstrom": 2.015, "share_of_its_oxygens_on_Si": 0.7, "share_of_its_oxygens_on_Hf": 0.35}, "V": {"effective_coordination_number": 3.83, "oxygen_bond_angstrom": 1.718, "share_of_its_oxygens_on_Si": 0.25, "share_of_its_oxygens_on_Hf": 0.38}}, "Si_O_Si_bridges": 39, "oxygens_on_one_Si": 18, "O_O_bonds": 0}, "structure_from_the_learned_potentials": {"cell_angstrom": [10.5, 10.5, 28.0], "elements": "O Si Si O O O Si O O O O Si O Si Si O Si Si O O O Si Si O O O O O O O O O Si O O O Si Si O O O Si O O O O Si O Si O Si O O O O Si O O Si Si O O Si Si O O Si O Si O O O Hf O O Hf O O Hf O O O Hf Hf Hf O O Hf O O Hf O O Hf O O O Hf O O O O O O Hf Hf O O O O O O O O O O O Hf Hf O O O O O O Hf Hf O O Hf O O Hf Hf Hf O O O O Hf O Hf Hf Hf Mg Mg O O O O Mg O Mg Mg O V V O Mg O O O O", "tags": "1101111001111010111110111011011110010100000000110000011001111100100100001221221122211221221112221111111221112112122212211121221222112222211112211111111111111111111", "positions_angstrom": [[1.52, 2.551, 9.316], [2.107, 8.26, 9.095], [0.545, 3.571, 8.612], [6.274, 4.066, 14.463], [0.062, 4.551, 9.791], [8.734, 4.013, 11.562], [4.551, 10.4, 9.062], [4.433, 6.752, 5.025], [5.133, 9.379, 5.521], [10.074, 0.651, 12.648], [4.829, 5.454, 9.254], [10.135, 4.764, 11.321], [8.975, 9.892, 14.999], [8.955, 9.348, 6.662], [6.519, 5.575, 13.949], [5.259, 4.156, 5.081], [8.082, 0.206, 15.983], [9.978, 7.547, 10.384], [3.525, 8.414, 15.754], [3.618, 1.218, 9.405], [0.586, 4.214, 12.48], [8.358, 6.497, 7.915], [2.353, 9.57, 15.775], [0.878, 0.158, 9.728], [2.48, 1.503, 11.606], [4.256, 7.725, 7.463], [9.096, 6.661, 9.344], [1.025, 8.018, 10.265], [6.817, 6.023, 7.839], [5.078, 0.975, 12.432], [0.144, 2.066, 15.208], [10.067, 6.446, 11.65], [5.757, 10.05, 11.87], [9.848, 2.943, 7.638], [9.446, 10.3, 7.876], [4.903, 8.924, 12.587], [4.066, 5.213, 5.459], [2.053, 1.246, 10.082], [5.896, 3.523, 7.492], [5.955, 1.586, 5.566], [10.474, 4.151, 5.348], [6.244, 3.152, 5.946], [1.408, 8.662, 7.699], [2.59, 8.597, 5.458], [10.284, 9.016, 5.736], [8.441, 7.936, 7.236], [7.142, 4.285, 11.399], [8.862, 0.97, 10.374], [6.064, 0.06, 6.18], [7.864, 3.404, 5.759], [1.165, 8.214, 6.166], [2.559, 4.74, 5.012], [1.379, 4.453, 7.515], [5.622, 10.12, 10.227], [2.168, 10.128, 14.257], [1.242, 4.994, 5.963], [0.971, 6.608, 5.995], [2.572, 6.697, 9.062], [8.585, 0.731, 12.032], [9.74, 10.397, 9.515], [5.04, 6.265, 14.084], [7.083, 4.36, 9.773], [9.262, 3.897, 6.423], [3.867, 6.323, 8.252], [3.367, 9.26, 9.3], [5.434, 0.229, 7.679], [4.122, 8.143, 5.864], [9.281, 9.004, 10.285], [6.134, 4.733, 8.553], [9.126, 5.378, 7.065], [7.634, 10.082, 6.022], [3.843, 5.244, 7.058], [3.678, 2.322, 16.67], [5.462, 7.658, 21.172], [5.461, 10.382, 20.978], [10.387, 2.544, 17.119], [8.961, 7.658, 21.17], [7.213, 5.172, 22.933], [0.4, 7.513, 17.503], [7.292, 3.938, 18.673], [8.964, 10.381, 20.979], [0.211, 2.731, 22.983], [8.962, 3.879, 22.56], [8.929, 5.097, 18.825], [6.146, 2.174, 13.876], [3.711, 5.172, 22.933], [8.96, 2.407, 21.17], [3.728, 7.286, 17.606], [3.711, 7.98, 22.985], [7.211, 2.73, 22.988], [8.795, 10.365, 18.891], [1.838, 2.92, 17.44], [7.379, 8.975, 19.412], [8.963, 9.128, 22.562], [0.212, 7.98, 22.985], [0.212, 10.423, 22.935], [7.018, 1.193, 15.307], [1.989, 4.672, 18.762], [3.707, 6.182, 19.344], [5.078, 8.724, 18.131], [7.184, 6.356, 19.388], [7.4, 9.71, 17.114], [0.246, 6.348, 19.273], [0.21, 5.173, 22.933], [1.962, 3.878, 22.56], [6.981, 7.783, 17.92], [3.449, 4.248, 15.512], [3.62, 0.729, 19.361], [7.211, 10.421, 22.935], [2.276, 8.47, 18.365], [10.452, 6.502, 15.395], [8.963, 5.132, 20.976], [5.217, 1.425, 17.412], [1.962, 10.381, 20.978], [5.462, 5.132, 20.977], [5.462, 2.407, 21.173], [7.215, 1.115, 19.396], [5.462, 3.879, 22.56], [7.211, 6.543, 21.459], [0.922, 8.908, 16.075], [6.019, 3.226, 11.789], [8.838, 6.785, 17.418], [1.962, 2.406, 21.17], [3.96, 3.812, 18.293], [3.712, 2.731, 22.986], [3.711, 1.292, 21.461], [5.584, 4.857, 18.882], [7.212, 7.98, 22.987], [1.961, 5.132, 20.977], [1.962, 9.128, 22.561], [0.06, 3.851, 18.866], [0.212, 1.08, 19.189], [0.211, 6.542, 21.459], [5.462, 9.128, 22.562], [0.21, 1.292, 21.46], [1.961, 7.658, 21.169], [3.712, 10.422, 22.936], [8.987, 1.056, 17.145], [9.242, 4.277, 16.785], [1.835, 10.35, 18.854], [9.259, 4.564, 14.243], [7.211, 1.292, 21.461], [3.711, 6.543, 21.459], [5.558, 0.102, 18.804], [4.24, 2.56, 11.375], [0.14, 0.055, 14.413], [7.52, 6.36, 14.975], [2.515, 6.296, 13.753], [6.933, 5.608, 12.365], [5.547, 6.269, 17.373], [3.933, 7.903, 13.853], [8.004, 1.981, 12.912], [0.624, 5.872, 13.599], [9.896, 2.727, 13.468], [2.551, 0.339, 16.846], [9.046, 5.545, 15.541], [3.656, 5.007, 14.049], [7.367, 10.117, 12.154], [3.252, 0.884, 13.34], [4.246, 1.827, 14.774], [1.991, 6.068, 17.306], [3.662, 3.912, 12.804], [10.347, 9.117, 18.565]]}, "structure_after_r2SCAN": {"cell_angstrom": [10.5, 10.5, 28.0], "elements": "O Si Si O O O Si O O O O Si O Si Si O Si Si O O O Si Si O O O O O O O O O Si O O O Si Si O O O Si O O O O Si O Si O Si O O O O Si O O Si Si O O Si Si O O Si O Si O O O Hf O O Hf O O Hf O O O Hf Hf Hf O O Hf O O Hf O O Hf O O O Hf O O O O O O Hf Hf O O O O O O O O O O O Hf Hf O O O O O O Hf Hf O O Hf O O Hf Hf Hf O O O O Hf O Hf Hf Hf Mg Mg O O O O Mg O Mg Mg O V V O Mg O O O O", "tags": "1101111001111010111110111011011110010100000000110000011001111100100100001221221122211221221112221111111221112112122212211121221222112222211112211111111111111111111", "positions_angstrom": [[1.525, 2.524, 9.269], [2.078, 8.241, 9.101], [0.545, 3.571, 8.612], [6.243, 3.874, 14.421], [0.087, 4.555, 9.786], [8.737, 3.903, 11.494], [4.541, 10.356, 9.04], [4.433, 6.752, 5.025], [5.133, 9.379, 5.521], [10.069, 0.625, 12.493], [4.834, 5.464, 9.251], [10.112, 4.715, 11.305], [8.886, 9.715, 14.598], [8.955, 9.348, 6.662], [6.4, 5.386, 13.896], [5.259, 4.156, 5.081], [7.987, -0.11, 15.68], [9.954, 7.518, 10.393], [3.341, 8.208, 15.549], [3.625, 1.186, 9.402], [0.563, 4.164, 12.459], [8.358, 6.497, 7.915], [2.202, 9.385, 15.582], [0.842, 0.135, 9.692], [2.433, 1.446, 11.559], [4.256, 7.725, 7.463], [9.085, 6.639, 9.344], [1.005, 7.982, 10.276], [6.817, 6.023, 7.839], [5.023, 0.818, 12.319], [0.054, 1.899, 15.082], [10.012, 6.397, 11.644], [5.749, 9.912, 11.792], [9.848, 2.943, 7.638], [9.446, 10.3, 7.876], [4.911, 8.757, 12.48], [4.066, 5.213, 5.459], [2.021, 1.21, 10.042], [5.896, 3.523, 7.492], [5.955, 1.586, 5.566], [10.474, 4.151, 5.348], [6.244, 3.152, 5.946], [1.408, 8.662, 7.699], [2.59, 8.597, 5.458], [10.284, 9.016, 5.736], [8.441, 7.936, 7.236], [7.132, 4.145, 11.356], [8.775, 0.94, 10.313], [6.064, 0.06, 6.18], [7.864, 3.404, 5.759], [1.165, 8.214, 6.166], [2.559, 4.74, 5.012], [1.379, 4.453, 7.515], [5.635, 9.994, 10.15], [2.069, 9.958, 14.067], [1.242, 4.994, 5.963], [0.971, 6.608, 5.995], [2.562, 6.687, 9.049], [8.543, 0.661, 11.975], [9.705, 10.382, 9.508], [4.912, 6.063, 13.985], [7.091, 4.322, 9.742], [9.262, 3.897, 6.423], [3.867, 6.323, 8.252], [3.325, 9.254, 9.314], [5.434, 0.229, 7.679], [4.122, 8.143, 5.864], [9.272, 8.978, 10.269], [6.134, 4.733, 8.553], [9.126, 5.378, 7.065], [7.634, 10.082, 6.022], [3.843, 5.244, 7.058], [3.496, 2.114, 16.501], [5.251, 7.413, 20.928], [5.25, 10.136, 20.734], [10.213, 2.295, 17.002], [8.75, 7.412, 20.926], [7.002, 4.926, 22.689], [0.257, 7.308, 17.32], [7.1, 3.696, 18.426], [8.753, 10.136, 20.735], [-0.0, 2.486, 22.739], [8.75, 3.634, 22.316], [8.725, 4.857, 18.607], [6.055, 2.003, 13.785], [3.5, 4.927, 22.689], [8.749, 2.162, 20.926], [3.555, 7.05, 17.366], [3.5, 7.735, 22.741], [7.0, 2.485, 22.744], [8.579, 10.099, 18.62], [1.655, 2.726, 17.278], [7.135, 8.75, 19.139], [8.752, 8.883, 22.318], [0.001, 7.735, 22.741], [0.001, 10.177, 22.692], [6.794, 0.805, 15.11], [1.784, 4.471, 18.545], [3.514, 5.957, 19.105], [4.916, 8.512, 17.809], [6.976, 6.116, 19.147], [7.432, 9.289, 16.774], [0.096, 6.101, 19.039], [-0.0, 4.927, 22.689], [1.751, 3.633, 22.316], [6.79, 7.524, 17.651], [3.196, 4.088, 15.256], [3.411, 0.496, 19.135], [7.0, 10.176, 22.691], [2.119, 8.248, 18.136], [10.314, 6.39, 15.307], [8.752, 4.886, 20.732], [5.033, 1.181, 17.203], [1.751, 10.135, 20.734], [5.251, 4.887, 20.733], [5.251, 2.162, 20.929], [7.018, 0.855, 19.135], [5.251, 3.633, 22.316], [7.0, 6.298, 21.216], [0.745, 8.796, 15.909], [6.029, 3.044, 11.682], [8.679, 6.535, 17.244], [1.751, 2.161, 20.926], [3.791, 3.594, 18.05], [3.501, 2.486, 22.742], [3.5, 1.046, 21.217], [5.404, 4.626, 18.646], [7.001, 7.734, 22.743], [1.75, 4.886, 20.733], [1.751, 8.882, 22.317], [-0.143, 3.624, 18.69], [0.005, 0.881, 18.894], [-0.0, 6.297, 21.215], [5.252, 8.883, 22.318], [-0.001, 1.047, 21.216], [1.75, 7.413, 20.925], [3.5, 10.177, 22.692], [8.831, 0.765, 16.86], [9.092, 4.063, 16.589], [1.617, 10.109, 18.626], [9.146, 4.489, 14.09], [7.0, 1.047, 21.218], [3.5, 6.298, 21.215], [5.328, -0.148, 18.598], [4.239, 2.429, 11.241], [0.077, -0.036, 14.257], [7.364, 6.221, 14.92], [2.402, 6.232, 13.519], [6.865, 5.441, 12.33], [5.349, 6.023, 17.124], [3.844, 7.74, 13.668], [7.966, 1.883, 12.894], [0.511, 5.846, 13.545], [9.866, 2.647, 13.37], [2.408, 0.15, 16.649], [8.906, 5.402, 15.432], [3.478, 4.885, 13.835], [7.349, 10.022, 12.074], [3.187, 0.727, 13.208], [4.124, 1.718, 14.608], [1.821, 5.855, 17.07], [3.652, 3.84, 12.566], [10.198, 8.886, 18.437]]}, "run_times": ["melt and quench of 2 cells with the learned potential PET-MAD, 64 runs (163 atoms): 3,228 to 6,364 s each on 4 vCPUs (AMD EPYC, Intel Xeon).", "r²SCAN relaxation, 128 runs (163 atoms): 107 to 753 s each on 16 vCPUs (AMD EPYC, Intel Xeon).", "HSE06 single point, 4 runs (163 atoms): 547 to 902 s each on 16 vCPUs (AMD EPYC, Intel Xeon)."]}